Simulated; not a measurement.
{"formula": "NaH", "space_group": "Fm-3m", "property": "relaxed structure and ground state", "method": {"name": "revPBE", "program": "dft", "in_general": "The crystal is relaxed with density functional theory in a plane-wave PAW code, using revPBE, a GGA functional, with spin. DFT starts from a learned potential's guess (PET-MAD or PET-OMat) where that lies near the starting structure, and from the starting structure too where the guess goes far. A few collinear magnetic orders are tried wherever a moment survives, and the relaxation keeps the starting symmetry unless such an order lowers it. All this is at 0 K, for perfectly ordered crystals, without zero-point energy, spin–orbit coupling, a Hubbard U or long-range dispersion forces."}, "values": {"volume_Å3_per_atom": 14.87, "density_g_per_cm3": 1.34, "formation_energy_eV_per_atom": -0.148, "band_gap_eV": 3.86, "least_direct_gap_eV": 4.67, "magnetic_order": "none"}, "structure": {"cell": {"a": 4.918}, "sites": [["Na", "4a", 0, 0, 0], ["H", "4b", 0.5, 0.5, 0.5]], "relaxed_in": "revPBE", "starting_structure": "a measured one from the Crystallography Open Database", "before_relaxation": {"space_group": "Fm-3m", "cell": {"a": 4.88}, "sites": [["Na", "4a", 0, 0, 0], ["H", "4b", 0.5, 0.5, 0.5]]}}, "measured": ["Measured at an unlisted temperature: a = 4.880 Å (Wyckoff, Crystal Structures, volume 1, 1963; COD 9008680). The relaxed volume is 2.4% larger."], "notes_on_the_results": {"notes": ["Relaxed NaH: space group Fm-3m, 2 atoms in the primitive cell, 14.87 Å³ per atom, 1.34 g/cm³", "Neighbours: Na has 6 H at 2.46 Å [NaH₆ octahedron]. H has 6 Na at 2.46 Å. The shortest Na–Na distance is 3.48 Å.", "Formation energy: −0.148 eV per atom, from bcc Na (space group Im-3m) and H₂ molecules.", "Magnetism: no moments survive from a start with parallel spins.", "Band gap (revPBE): 3.86 eV, indirect, from W to L. The least direct gap is 4.67 eV, at L."]}, "run_times": {"this_calculation": ["revPBE single point (2 atoms, 7×7×7 k-mesh, spin-polarised): 1 s on 4 vCPUs (Intel Xeon).", "revPBE relaxation, 3 runs (2 atoms): from 1 s (7×7×7 k-mesh, 2 steps) to 2 s (7×7×7 k-mesh, 6 steps) on 4 vCPUs (Intel Xeon), summing to 4 s.", "revPBE single point with band energies, 2 runs (2 atoms, 7×7×7 k-mesh): 1 s (bands at 74 k-points) and 1 s (bands at 6 k-points) on 4 vCPUs (Intel Xeon).", "Together these used 28 vCPU-seconds."]}}